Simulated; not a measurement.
{"formula": "CaSnVO5", "space_group": "C2/c", "property": "band gap and magnetic moments under pressure", "method": {"name": "r²SCAN+U (U = 1 eV on V), from cells of slightly less and more volume with the shape and atoms relaxed, at 0 K", "program": "dft", "known_error": "In our tests of r²SCAN on nine mostly stiff crystals without moments, the gap's dE/d ln V was on average 1.0 eV from the measured one and its dE/dP 7 meV per GPa, though a soft crystal's error per GPa can be many times that, and those tests say nothing of a magnet's slopes."}, "notes": ["The slopes leave out spin–orbit coupling, which can change them.", "The remaining notes are on the crystal's structure and ground state.", "r²SCAN+U can choose the wrong magnetic order, or give one to a crystal that really has none.", "A U can give moments to a compound with one d electron that really has none, as it does the metal SrVO₃, and VO₂, whose ions really pair."], "caution": "Some of these results are doubtful; see the notes after them.", "values": {"gap_slope_with_pressure_meV_per_GPa": 5.8, "gap_slope_with_log_volume_eV": -0.6, "least_direct_gap_slope_with_log_volume_eV": -1.07, "log_moment_slope_with_log_volume": 0.11, "hydrostatic_bulk_modulus_GPa": 105}, "structure": {"cell": {"a": 6.693, "b": 9.251, "c": 7.298, "beta": 112.14}, "sites": [["Ca", "4e", 0, 0.3305, 0.25], ["Sn", "4a", 0, 0, 0], ["V", "4e", 0, 0.6768, 0.25], ["O", "4e", 0, 0.0856, 0.25], ["O", "8f", 0.111, 0.2045, 0.6177], ["O", "8f", 0.1743, 0.4462, 0.9252]], "relaxed_in": "r²SCAN+U (U = 1 eV on V)", "starting_structure": "a calculated one from the Alexandria database"}, "ground_state": {"method": "r²SCAN+U", "program": "dft", "energy_above_hull_meV_per_atom": 52, "band_gap_eV": 1.21, "band_gap_with_spin_orbit_eV": 1.2, "magnetic_order": "antiferromagnetic"}, "notes_on_the_results": {"notes": ["With 2% less and more volume (steps of 0.02 in ln V), and the shape and atoms relaxed, in the same magnetic order, the pressure changes by +2.20 and −1.99 GPa, which is a bulk modulus of 105 GPa. Each 1% of volume changes a by 0.56%, b by 0.12% and c by 0.45%, and the angles too.", "The r²SCAN+U gap changes by +11 meV when squeezed and by −13 meV when stretched, so dE/d ln V is −0.60 eV and dE/dP is 5.8 meV per GPa.", "The least direct gap changes by +21 meV when squeezed and by −22 meV when stretched, so its dE/d ln V is −1.07 eV and its dE/dP is 10.2 meV per GPa.", "The integral of the spin density's size, which is 0.14 μB per atom, changes by −0.23% when squeezed and by +0.21% when stretched, so d ln m/d ln V is 0.11.", "Its elastic constants didn't settle whether the structure is mechanically stable, and these results are for it with its symmetry kept.", "A slope of under 1 eV in the volume is within the method's error, so even its sign is unsure."]}, "run_times": {"this_property": ["r²SCAN+U relaxation in a fixed cell, 7 runs (16 atoms, 192 k-points, spin-polarised): from 53 s (4 steps) to 93 s (5 steps) on 16 vCPUs (AMD EPYC), summing to 7.9 min.", "r²SCAN+U single point with band energies, 3 runs (16 atoms, 192 k-points, bands at 60 k-points, spin-polarised): 34 to 36 s each on 16 vCPUs (AMD EPYC), summing to 1.7 min.", "Together these used 2.6 vCPU-hours."]}}